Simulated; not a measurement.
{"material": "amorphous SiO₂/largely crystalline HfO₂ with an oxide layer of 75% Nb and 25% Mg", "family": "dipole layers between amorphous silica and largely crystalline hafnia", "design": {"dopant": "Mg", "codopant": "Nb", "share": 75}, "added_cations_1e14_per_cm2": {"Mg": 1.81, "Nb": 5.44}, "method": "Learned potentials made this structure. NEP89 quenched the two films, and PET-MAD relaxed them, and then, with every mass set to 25 u, melted the middle of the stack at 5000 K, held it at 3200 K for 4.5 ps, cooled it to 1400 K in 9 ps and then to 100 K, and relaxed it. r²SCAN at 500 eV (PAW, Γ point, dipole correction) then relaxed it for up to 12 steps, towards 0.12 eV/Å. Atoms tagged 0 stayed where the potentials put them, and those tagged 2 moved as one body. The undoped stacks' and crystalline oxides' values were calculated beforehand in the DFT code, with the same PAW files. A threshold shift is the vacuum step of a blank, which is the same stack with a layer of HfO₂, less this stack's.", "check_against_measurements": "This method missed its check: for six elements, differences between mean shifts were 0.32 V off, where 0.25 was allowed and predicting no change gives 0.44. That supports a large change's direction, and not its size. The other quantities are unchecked. No measured shift was compared for Nb.", "limits": "There is no silicon channel, gate metal or fixed charge, and the layer was put at the interface by hand. The potentials have no explicit long-range electrostatics. PET-MAD's energies favour large dipoles more than r²SCAN's do, so it probably exaggerates differences between layers. The slab's free faces can set its gap. The melt's height is fixed by an assumed volume for each oxide, which the added thickness mostly repeats.", "note": "This is one small glass. Its step scatters from glass to glass by 0.6 to 1.2 V, depending on the layer, so only the mean of many is a prediction. A state's shares are as the DFT code divides it among the atoms, and another division would give other shares.", "zero_of_the_shifts": "The blank only adds HfO₂ to HfO₂, which should shift nothing, yet its vacuum step lies 0.26 ± 0.05 V from that of the stack with no layer, for an unknown cause. So the zero of these shifts is unsure by about that much, and those from the blank were mostly more negative than the measured ones. This layer's mean shift is negative from the blank and positive from the stack with no layer, so the calculation doesn't show which way it moves a threshold.", "threshold_shift_of_all_cells_V": {"mean": -0.23, "standard_error": 0.07, "cells": 128, "mean_from_the_stack_with_no_layer": 0.035}, "r2SCAN": {"vacuum_step_hafnia_less_silica_eV": -1.885, "slab_gap_eV": 2.344, "highest_filled_state_shares": {"O": 0.95, "Si": 0.04, "Hf": 0.0, "Nb": 0.0, "Mg": 0.01}, "lowest_empty_state_shares": {"O": 0.32, "Si": 0.0, "Hf": 0.08, "Nb": 0.6, "Mg": 0.0}, "threshold_shift_V": 0.858, "largest_force_left_eV_per_angstrom": 0.137, "dopants": {"Mg": {"effective_coordination_number": 4.65, "oxygen_bond_angstrom": 2.084, "share_of_its_oxygens_on_Si": 0.5, "share_of_its_oxygens_on_Hf": 0.5}, "Nb": {"effective_coordination_number": 4.71, "oxygen_bond_angstrom": 1.921, "share_of_its_oxygens_on_Si": 0.2, "share_of_its_oxygens_on_Hf": 0.6}}, "Si_O_Si_bridges": 42, "oxygens_on_one_Si": 12, "O_O_bonds": 0}, "structure_from_the_learned_potentials": {"cell_angstrom": [10.5, 10.5, 29.0], "elements": "O Si O Si O O O O O O Si O Si O O O O Si O Si O O O Si O O Si O O O O Si Si Si O O Si O Si O O O O O O O Si Si Si O Si O Si Si O Si O O O O Si O Si Si O O O O O O Si O O Hf O O O O O O O Hf O O Hf O O Hf Hf Hf Hf O O O O O Hf O O O O O Hf O Hf Hf Hf O Hf O Hf Hf O O O Hf O Hf Hf O O O O Hf O O O O O O Hf O O Hf O O Hf O O Hf Hf O O O O O Nb O O O Nb O O O O O O O O Mg Nb Nb O Nb Nb Mg O O O", "tags": "1000110001011011010110111001100111110001110011100010011110000100000001001121121222111222111222112121122121211221121121122122122221122211211222111111111111111111111111111", "positions_angstrom": [[0.791, 3.216, 10.239], [8.499, 0.38, 6.296], [6.005, 5.307, 7.888], [9.253, 5.872, 6.831], [6.352, 2.539, 11.903], [6.993, 3.607, 9.654], [2.183, 1.842, 8.077], [8.112, 10.235, 7.739], [0.698, 2.908, 6.156], [6.332, 8.96, 9.213], [9.8, 2.844, 7.003], [9.333, 4.964, 10.009], [0.949, 1.903, 9.27], [5.594, 0.103, 7.27], [5.117, 1.559, 16.179], [8.839, 2.418, 10.875], [1.512, 9.627, 7.745], [6.593, 7.918, 10.431], [10.091, 1.973, 8.34], [9.342, 6.536, 9.693], [4.461, 4.332, 9.668], [7.318, 10.379, 5.284], [6.782, 1.0, 9.667], [4.396, 5.523, 10.786], [6.557, 8.78, 11.832], [7.854, 5.862, 5.999], [1.434, 7.113, 5.982], [9.91, 4.248, 12.461], [2.612, 8.299, 9.74], [1.994, 0.681, 5.716], [9.397, 4.352, 7.37], [9.955, 1.592, 14.288], [0.795, 0.311, 11.988], [4.365, 2.901, 15.551], [1.683, 7.786, 12.26], [5.44, 6.749, 10.467], [5.011, 2.874, 6.081], [5.503, 6.865, 5.781], [4.252, 7.87, 5.789], [8.087, 7.284, 10.405], [10.222, 0.146, 15.074], [0.947, 0.664, 10.39], [9.069, 6.907, 8.094], [4.816, 9.271, 5.073], [0.313, 7.064, 10.184], [2.842, 5.98, 10.814], [5.724, 3.663, 12.917], [2.5, 8.381, 8.137], [2.096, 2.129, 6.472], [8.59, 2.023, 6.274], [1.823, 7.246, 10.733], [5.71, 4.23, 5.5], [5.738, 3.947, 8.764], [9.876, 3.741, 10.965], [8.385, 1.899, 14.163], [7.267, 2.293, 10.554], [6.856, 4.458, 13.789], [1.685, 7.072, 7.601], [0.053, 6.23, 5.863], [9.991, 10.393, 5.99], [1.025, 9.971, 6.215], [4.838, 4.805, 12.174], [6.66, 10.376, 8.451], [6.28, 5.552, 6.287], [3.852, 8.416, 7.255], [5.303, 1.534, 5.199], [3.381, 3.003, 6.047], [5.571, 2.79, 7.626], [1.128, 8.597, 5.387], [2.195, 10.278, 12.62], [5.718, 0.02, 5.646], [2.946, 6.941, 5.296], [9.243, 2.687, 19.482], [3.176, 6.186, 16.225], [6.445, 9.274, 22.107], [7.678, 7.682, 19.605], [4.655, 10.363, 20.274], [6.442, 4.027, 22.109], [9.984, 6.49, 18.668], [8.195, 3.701, 23.92], [8.195, 8.952, 23.92], [4.693, 5.141, 22.402], [4.4, 8.203, 12.853], [1.061, 0.386, 20.198], [9.772, 0.77, 19.186], [9.944, 9.275, 22.104], [1.201, 1.259, 23.867], [8.193, 10.39, 22.394], [9.824, 8.121, 19.901], [10.051, 4.558, 19.565], [0.864, 9.665, 16.63], [9.947, 1.3, 21.913], [4.695, 1.259, 23.866], [2.941, 4.028, 22.109], [8.64, 5.737, 15.505], [2.64, 7.057, 14.599], [4.695, 10.389, 22.395], [9.523, 4.282, 17.539], [1.192, 3.699, 23.927], [1.502, 7.647, 17.203], [10.045, 9.342, 18.294], [6.444, 6.551, 21.918], [2.943, 7.805, 23.499], [8.246, 5.191, 20.287], [2.943, 2.552, 23.494], [10.311, 6.352, 16.687], [9.944, 2.554, 23.495], [3.072, 5.794, 18.369], [1.066, 3.031, 16.738], [1.19, 8.952, 23.921], [1.194, 5.139, 22.402], [4.387, 9.901, 16.539], [8.358, 10.124, 20.181], [2.946, 1.305, 21.907], [1.334, 8.068, 19.972], [2.958, 7.871, 18.854], [4.69, 3.699, 23.923], [6.334, 9.232, 19.597], [2.975, 0.81, 19.769], [9.947, 4.024, 22.108], [8.187, 1.262, 23.864], [1.308, 5.172, 20.396], [1.2, 6.511, 23.871], [1.193, 10.391, 22.394], [5.178, 9.626, 14.762], [2.948, 6.555, 21.915], [2.942, 9.279, 22.112], [9.944, 6.551, 21.917], [8.196, 6.511, 23.873], [2.807, 2.673, 15.957], [6.46, 5.945, 19.559], [6.442, 1.301, 21.908], [4.695, 8.948, 23.92], [6.445, 7.803, 23.499], [4.764, 2.86, 13.969], [3.534, 2.639, 19.339], [9.944, 7.807, 23.496], [4.996, 7.674, 19.551], [8.118, 1.273, 17.596], [6.442, 2.554, 23.492], [8.196, 5.141, 22.4], [4.694, 6.508, 23.877], [0.602, 1.119, 17.485], [1.32, 5.141, 16.261], [10.415, 2.91, 15.127], [7.623, 9.821, 14.469], [2.8, 8.654, 13.535], [4.666, 5.047, 20.272], [7.187, 3.492, 16.166], [8.19, 7.62, 13.476], [2.942, 4.401, 19.669], [5.933, 9.802, 17.785], [0.297, 1.559, 12.899], [4.59, 4.557, 15.942], [4.051, 7.864, 16.942], [6.581, 3.788, 18.904], [6.618, 5.984, 17.475], [5.968, 6.923, 14.788], [10.127, 9.66, 12.421], [7.108, 1.214, 15.534], [9.259, 8.984, 13.98], [7.898, 3.114, 17.891], [1.318, 3.623, 18.648], [6.253, 8.457, 13.677], [6.787, 5.429, 15.705], [8.798, 3.972, 13.959], [2.869, 9.946, 18.161], [2.49, 9.685, 15.398], [10.172, 8.153, 15.516]]}, "structure_after_r2SCAN": {"cell_angstrom": [10.5, 10.5, 29.0], "elements": "O Si O Si O O O O O O Si O Si O O O O Si O Si O O O Si O O Si O O O O Si Si Si O O Si O Si O O O O O O O Si Si Si O Si O Si Si O Si O O O O Si O Si Si O O O O O O Si O O Hf O O O O O O O Hf O O Hf O O Hf Hf Hf Hf O O O O O Hf O O O O O Hf O Hf Hf Hf O Hf O Hf Hf O O O Hf O Hf Hf O O O O Hf O O O O O O Hf O O Hf O O Hf O O Hf Hf O O O O O Nb O O O Nb O O O O O O O O Mg Nb Nb O Nb Nb Mg O O O", "tags": "1000110001011011010110111001100111110001110011100010011110000100000001001121121222111222111222112121122121211221121121122122122221122211211222111111111111111111111111111", "positions_angstrom": [[0.856, 3.209, 10.21], [8.499, 0.38, 6.296], [6.005, 5.307, 7.888], [9.253, 5.872, 6.831], [6.47, 2.571, 11.824], [7.047, 3.601, 9.578], [2.183, 1.842, 8.077], [8.112, 10.235, 7.739], [0.698, 2.908, 6.156], [6.326, 8.931, 9.141], [9.8, 2.844, 7.003], [9.391, 4.928, 9.99], [0.974, 1.916, 9.222], [5.594, 0.103, 7.27], [5.594, 1.605, 16.109], [8.913, 2.394, 10.805], [1.512, 9.627, 7.745], [6.622, 7.902, 10.345], [10.091, 1.973, 8.34], [9.36, 6.496, 9.67], [4.487, 4.333, 9.692], [7.318, 10.379, 5.284], [6.8, 0.984, 9.661], [4.418, 5.536, 10.792], [6.761, 8.858, 11.687], [7.854, 5.862, 5.999], [1.434, 7.113, 5.982], [9.977, 4.175, 12.445], [2.601, 8.28, 9.744], [1.994, 0.681, 5.716], [9.397, 4.352, 7.37], [10.245, 1.426, 14.146], [0.967, 0.272, 11.8], [4.775, 2.873, 15.46], [1.681, 7.748, 12.271], [5.422, 6.796, 10.478], [5.011, 2.874, 6.081], [5.503, 6.865, 5.781], [4.252, 7.87, 5.789], [8.06, 7.178, 10.344], [10.656, -0.023, 14.822], [1.058, 0.632, 10.23], [9.069, 6.907, 8.094], [4.816, 9.271, 5.073], [0.308, 7.047, 10.194], [2.861, 5.972, 10.83], [5.865, 3.698, 12.823], [2.5, 8.381, 8.137], [2.096, 2.129, 6.472], [8.59, 2.023, 6.274], [1.82, 7.223, 10.738], [5.71, 4.23, 5.5], [5.738, 3.947, 8.764], [9.947, 3.712, 10.938], [8.646, 1.618, 14.095], [7.344, 2.294, 10.474], [7.052, 4.497, 13.62], [1.685, 7.072, 7.601], [0.053, 6.23, 5.863], [9.991, 10.393, 5.99], [1.025, 9.971, 6.215], [4.911, 4.836, 12.168], [6.66, 10.376, 8.451], [6.28, 5.552, 6.287], [3.852, 8.416, 7.255], [5.303, 1.534, 5.199], [3.381, 3.003, 6.047], [5.571, 2.79, 7.626], [1.128, 8.597, 5.387], [2.364, 10.22, 12.401], [5.718, 0.02, 5.646], [2.946, 6.941, 5.296], [9.705, 2.71, 19.118], [3.728, 6.177, 15.94], [6.952, 9.379, 21.733], [8.169, 7.742, 19.252], [5.168, 10.477, 19.899], [6.95, 4.132, 21.734], [10.494, 6.498, 18.372], [8.703, 3.806, 23.545], [8.702, 9.057, 23.546], [5.2, 5.246, 22.028], [4.675, 8.432, 12.844], [1.592, 0.452, 19.867], [10.297, 0.803, 18.883], [10.451, 9.38, 21.73], [1.709, 1.364, 23.493], [8.701, 10.495, 22.02], [10.315, 8.113, 19.586], [10.546, 4.57, 19.248], [1.3, 9.646, 16.37], [10.454, 1.406, 21.539], [5.203, 1.364, 23.492], [3.449, 4.133, 21.735], [9.008, 6.057, 15.415], [3.031, 6.997, 14.368], [5.203, 10.494, 22.021], [10.102, 4.294, 17.215], [1.7, 3.804, 23.553], [1.985, 7.67, 16.966], [10.492, 9.358, 17.991], [6.952, 6.656, 21.543], [3.451, 7.91, 23.125], [8.748, 5.25, 19.934], [3.451, 2.657, 23.12], [10.872, 6.345, 16.403], [10.452, 2.66, 23.121], [3.548, 5.827, 18.072], [1.463, 3.056, 16.487], [1.697, 9.057, 23.547], [1.701, 5.244, 22.028], [4.841, 9.923, 16.297], [8.821, 10.212, 19.848], [3.454, 1.41, 21.533], [1.81, 8.14, 19.676], [3.449, 7.908, 18.582], [5.197, 3.804, 23.549], [6.852, 9.307, 19.25], [3.495, 0.92, 19.396], [10.455, 4.129, 21.734], [8.694, 1.367, 23.49], [1.802, 5.249, 20.028], [1.708, 6.616, 23.497], [1.7, 10.496, 22.02], [5.864, 9.88, 14.605], [3.456, 6.66, 21.54], [3.45, 9.384, 21.738], [10.451, 6.656, 21.543], [8.703, 6.616, 23.498], [3.231, 2.59, 15.863], [6.952, 6.013, 19.221], [6.95, 1.406, 21.534], [5.203, 9.054, 23.546], [6.952, 7.908, 23.125], [4.983, 2.82, 13.859], [4.142, 2.733, 18.975], [10.452, 7.912, 23.122], [5.488, 7.774, 19.256], [8.565, 1.251, 17.269], [6.95, 2.659, 23.118], [8.703, 5.246, 22.025], [5.202, 6.613, 23.502], [1.06, 1.098, 17.202], [1.873, 5.105, 16.011], [10.703, 2.741, 14.984], [8.192, 9.504, 14.444], [3.001, 8.66, 13.39], [5.173, 5.125, 19.929], [7.865, 3.7, 15.815], [8.49, 7.506, 13.11], [3.453, 4.434, 19.355], [6.501, 9.814, 17.404], [0.506, 1.52, 12.717], [5.043, 4.511, 15.806], [4.52, 7.916, 16.668], [7.116, 3.832, 18.514], [6.874, 6.097, 17.198], [6.199, 6.951, 14.545], [10.273, 9.652, 12.137], [7.472, 0.705, 15.479], [9.719, 8.707, 13.681], [8.411, 3.095, 17.529], [1.811, 3.503, 18.457], [6.65, 8.494, 13.519], [7.228, 5.56, 15.457], [8.854, 3.62, 13.865], [3.354, 9.989, 17.876], [2.97, 9.693, 15.135], [10.815, 8.035, 15.15]]}, "run_times": ["melt and quench of 2 cells with the learned potential PET-MAD, 64 runs (169 atoms): 3,470 to 7,090 s each on 4 vCPUs (AMD EPYC, Intel Xeon).", "r²SCAN relaxation, 128 runs (169 atoms): 114 to 1,054 s each on 16 vCPUs (AMD EPYC, Intel Xeon).", "HSE06 single point, 4 runs (169 atoms): 475 to 845 s each on 16 vCPUs (AMD EPYC, Intel Xeon)."]}